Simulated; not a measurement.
{"formula": "SrSe2", "space_group": "I4/mcm", "property": "electric field gradients and quadrupole couplings", "method": {"name": "r²SCAN+rVV10", "program": "dft", "known_error": "In our tests on 74 crystals, 83 quadrupole couplings of various elements lay typically 10% from the measured ones, and within 25% four times in five, though small ones can be far off."}, "notes": ["The gradients are for atoms at rest. Vzz is the tensor's principal value of largest size. A coupling is the size of eQVzz/h, for the isotope's tabulated quadrupole moment Q (Stone, IAEA, INDC(NDS)-0833, 2021)."], "caution": "The crystal's structure or ground state is in some doubt; see the notes after the results.", "values": {"sites": {"Sr": {"Vzz_1e21_V_per_m2": -0.25, "asymmetry": 0.0, "Vzz_axis": "along c", "isotope": "87Sr", "quadrupole_coupling_size_MHz": 1.88, "highest_NQR_line_MHz": 0.313}, "Se": {"Vzz_1e21_V_per_m2": 56.9, "asymmetry": 0.03}}}, "structure": {"cell": {"a": 6.425, "c": 7.945}, "sites": [["Sr", "4a", 0, 0, 0.25], ["Se", "8h", 0.1321, 0.6321, 0]], "relaxed_in": "r²SCAN+rVV10", "starting_structure": "a calculated one from the Alexandria database"}, "ground_state": {"method": "r²SCAN+rVV10", "program": "dft", "energy_above_hull_meV_per_atom": 6, "magnetic_order": "none"}, "notes_on_the_results": {"notes": ["The remaining notes are on the crystal's structure and ground state.", "Learned potentials relaxed some other structures of this formula and put them higher, and DFT didn't calculate them, so one may still be lower.", "At its size, the gap in r²SCAN+rVV10 is typically 20 to 40% too narrow, by our tests, and can be under half the real one."]}, "run_times": {"this_property": ["r²SCAN+rVV10 single point with electric field gradients (6 atoms, 6×6×6 k-mesh): 6 s on 4 vCPUs (AMD EPYC)."]}}